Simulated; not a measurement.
{"formula": "PbCe2Br8", "space_group": "C2/m", "property": "Bader charges", "method": {"name": "r²SCAN+rVV10, with Bader's analysis of the density", "program": "our DFT code", "known_error": "In our tests on over 100 crystals, our DFT code's and VASP's mean charges of an element differed by 0.01 e in the median, and by about 0.3 e at most, in perchlorates, where our DFT code's match a calculation with all the electrons."}, "notes": ["Sites are numbered by element in the order of the structure's list, and are given only where an element's atoms differ by 0.05 e or more.", "A Bader charge is not an oxidation state: in a salt it's usually smaller, and in an alloy it also counts how the atoms share the space.", "Our own script averages the atoms' charges, and gives any maximum of the density on a bond between two like atoms of a non-metal or metalloid to those atoms.", "The values leave out spin–orbit coupling.", "The remaining notes are on the crystal's structure and ground state.", "r²SCAN leaves the 4f electron of trivalent Ce at the Fermi level, which can make an insulator a metal. A partly filled 4f shell has several states in r²SCAN, and a calculation can end in one that is up to 0.1 eV per atom above the lowest.", "r²SCAN+rVV10 can choose the wrong magnetic order, or give one to a crystal that really has none."], "caution": "Some of these results are doubtful; see the notes after them.", "values": {"mean_charges_e": null}, "structure": {"cell": {"a": 21.69, "b": 4.237, "c": 7.74, "beta": 90.38}, "sites": [["Pb", "2a", 0, 0, 0], ["Ce", "4i", 0.3388, 0, 0.6675], ["Br", "4i", 0.1097, 0, 0.548], ["Br", "4i", 0.1405, 0, 0.044], ["Br", "4i", 0.2638, 0, 0.3144], ["Br", "4i", 0.4804, 0, 0.7331]], "relaxed_in": "r²SCAN+rVV10", "starting_structure": "a calculated one from the Alexandria database"}, "ground_state": {"method": "r²SCAN+rVV10", "program": "our DFT code", "energy_above_hull_meV_per_atom": 39, "magnetic_order": "antiferromagnetic", "kind_of_order_is_decided_in_this_method": false}, "notes_on_the_results": {"notes": ["A run for this analysis departs from the ground state's: a moment differs by 2.00 μB. So one of the two isn't converged, or they are in different states. For that reason its figures, which follow, don't count as the crystal's values.", "Bader charges, in e, as each element's mean: Pb +1.20, Ce +1.98 and Br −0.64.", "Where an element's atoms differ, their charges by site are: Br1 −0.63, Br2 −0.66, Br3 −0.68 and Br4 −0.61.", "The atoms' regions have mean volumes, in Å³, of: Pb 25.1, Ce 20.7 and Br 35.8.", "The remaining notes are on the crystal's structure and ground state.", "The magnetic order is undecided, since the states that were compared may fill their orbitals differently.", "In its magnetic order, a distortion shifts atoms by up to 0.01 Å, which is averaged out in the structure that is given.", "Beside the open 4f shell of trivalent Ce, the gap in r²SCAN+rVV10 usually opens at the 4f levels, and one of this size was typically a third of HSE06's in our tests."]}, "run_times": {"this_property": ["Our DFT code, r²SCAN+rVV10 single point with Bader charges (22 atoms, 64 k-points, spin-polarised): 18 min on 16 vCPUs (Intel Xeon)."]}}